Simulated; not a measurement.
{"formula": "S", "space_group": "R-3", "property": "the elastic constants, and the bulk, shear and Young's moduli, in HSE06+D3", "method": {"name": "small strains in HSE06, starting from the crystal as relaxed in HSE06+D3", "program": "dft", "run_in": "HSE06+D3", "as_run": ["The DFT code strained the relaxed crystal in HSE06+D3. Its stresses are corrected for a coarse k-mesh by runs of r²SCAN+rVV10."], "by_quantity": ["bulk modulus: HSE06+D3, Hill's mean"], "in_general": "The crystal is relaxed in HSE06, with D3 dispersion if its ground state is in HSE06+D3 or has layers, chains or molecules, and strained slightly along each independent direction, in its magnetic order. Each cell's atoms are relaxed on a coarse k-mesh, and r²SCAN's change of stress on a fine one corrects for that, except in magnetic, correlated or nearly gapless insulators. The moduli are Hill's means at 0 K. The DFT code relaxes the crystal and each strained cell's atoms, and gives the stresses. Our own scripts combine them and fit the constants."}, "notes": ["The DFT code strained the relaxed crystal in HSE06+D3. Its stresses are corrected for a coarse k-mesh by runs of r²SCAN+rVV10."], "structure": {"cell": {"a": 10.61, "c": 4.132}, "sites": [["S", "18f", 0.0433, 0.192, 0.1073]], "relaxed_in": "HSE06+D3", "starting_structure": "a measured one from the Crystallography Open Database"}, "values": {"bulk_modulus_in_HSE06+D3_in_GPa": 13, "shear_modulus_in_HSE06+D3_in_GPa": 10, "Young's_modulus_in_HSE06+D3_in_GPa": 24}, "notes_on_the_results": {"notes": ["Elastic constants in GPa (atoms relaxed under strains of about 1%, x along a and y in the plane of a and b): C₁₁ = 34.9, C₁₂ = 6.8, C₁₃ = 5.5, C₃₃ = 17.9, C₄₄ = 9.0, C₁₄ = 2.7, C₁₅ = −3.5.", "A polycrystal, by Hill's mean: bulk modulus 13.0 GPa, shear modulus 10.0 GPa, Young's modulus 24.0 GPa, Poisson's ratio 0.19.", "Held at the hybrid's lattice and not its own, and with its atoms relaxed, r²SCAN+rVV10 gives a bulk modulus of 17.5 GPa and a shear modulus of 11.2 GPa."]}, "run_times": {"this_calculation": ["r²SCAN+rVV10 relaxation in a fixed cell for the elastic constants (6 atoms, 160 k-points, 4 steps): 14 s on 4 vCPUs (Intel Xeon).", "r²SCAN+rVV10 relaxation in a fixed cell for the elastic constants, 4 runs (6 atoms, 160 k-points): from 9 s (5 steps) to 12 s (6 steps) on 16 vCPUs, summing to 41 s.", "HSE06+D3 relaxation in a fixed cell for the elastic constants, 4 runs (6 atoms, 54 k-points): from 8 s to 11 s (both of those: 3 steps) on 16 vCPUs, summing to 37 s.", "r²SCAN+rVV10 single point for the elastic constants, 8 runs (6 atoms): from 4 s (54 k-points) to 7 s (160 k-points) on 4 vCPUs (Intel Xeon), summing to 45 s.", "Together these used 25 vCPU-minutes."]}}